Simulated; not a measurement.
{"material": "amorphous Ge₂₁P₆Se₆₅S₈", "nominal_atomic_percent": {"Ge": 21.0, "P": 6.0, "S": 8.0, "Se": 65.0}, "how_its_cells_were_made": "A learned potential (a NEP) cooled 6 melts of about 100 atoms (starting temperature 1200 K) at 0.7 K/ps, under 0.3 GPa, and another, PET-MAD, annealed them. VASP, in r²SCAN+rVV10 without spin, then relaxed each glass's atoms and volume at 0 K. The melts were cooled under a load, which was chosen to bring six trial glasses near their measured densities. So fast a quench leaves more disorder than a real glass has, and the composition may really crystallise or unmix.", "cell": "Number 1 of 6. One cell's values scatter about the glass's.", "atoms_in_the_cell": {"Ge": 21, "P": 6, "S": 8, "Se": 65}, "structure": {"method": "A learned potential's quench, last relaxed in r²SCAN+rVV10 by our DFT code.", "cubic_cell_side_angstrom": 14.33, "positions_angstrom": {"Ge": [[0.9, 11.37, 13.43], [13.44, 4.51, 9.14], [9.34, 8.99, 9.39], [5.7, 11.92, 2.37], [0.24, 1.33, 7.86], [2.23, 6.3, 5.91], [4.67, 1.58, 13.25], [3.91, 9.27, 12.09], [2.13, 3.82, 14.24], [10.64, 1.08, 1.64], [9.42, 11.42, 12.08], [7.53, 12.14, 9.08], [5.61, 5.23, 5.85], [5.88, 7.02, 12.85], [11.67, 13.77, 13.08], [1.29, 10.61, 10.3], [10.91, 1.95, 8.49], [3.94, 12.65, 4.7], [7.98, 5.31, 14.18], [14.2, 0.67, 0.56], [10.7, 9.2, 6.3]], "P": [[13.94, 5.16, 12.65], [8.4, 14.11, 6.56], [1.17, 0.29, 4.4], [1.45, 12.28, 7.11], [13.99, 5.4, 1.79], [11.0, 10.85, 3.59]], "S": [[9.28, 13.29, 8.31], [3.19, 0.4, 5.08], [1.12, 3.68, 12.26], [12.8, 1.1, 2.25], [7.29, 5.49, 12.03], [13.96, 4.38, 3.44], [0.91, 12.46, 11.47], [6.13, 12.67, 4.47]], "Se": [[13.17, 7.49, 2.1], [3.15, 6.98, 7.98], [3.23, 11.13, 6.47], [11.92, 3.88, 7.46], [3.32, 0.77, 11.48], [11.14, 10.15, 8.4], [3.61, 6.9, 12.13], [5.86, 8.8, 3.94], [13.56, 0.85, 12.66], [2.99, 10.38, 13.98], [7.94, 3.21, 1.04], [14.05, 6.73, 8.49], [1.78, 1.88, 1.29], [2.18, 8.01, 4.24], [11.17, 12.98, 4.45], [9.47, 13.85, 3.08], [4.09, 7.49, 3.04], [13.49, 9.78, 13.08], [9.68, 2.27, 10.32], [9.68, 7.05, 6.55], [0.34, 12.67, 1.03], [0.16, 1.95, 5.55], [12.57, 9.82, 4.94], [6.64, 9.82, 1.96], [7.34, 9.86, 8.43], [6.26, 9.31, 12.35], [0.15, 10.81, 8.17], [9.64, 7.64, 2.01], [6.43, 13.37, 0.66], [9.15, 10.05, 4.72], [1.14, 3.23, 8.96], [7.18, 3.88, 7.09], [9.95, 1.42, 6.3], [8.37, 3.69, 5.0], [9.65, 9.08, 11.72], [12.7, 0.32, 8.82], [7.4, 12.47, 11.42], [11.32, 6.67, 3.31], [12.89, 4.24, 0.16], [9.43, 11.56, 0.11], [9.98, 3.33, 2.25], [6.91, 1.79, 12.59], [14.2, 6.11, 6.2], [3.6, 10.28, 9.97], [6.24, 6.59, 0.82], [5.28, 7.3, 7.0], [0.45, 8.68, 11.43], [4.31, 0.2, 0.81], [12.31, 4.34, 11.23], [6.61, 1.71, 10.16], [9.68, 6.71, 8.87], [4.34, 2.33, 10.02], [7.17, 5.63, 4.12], [1.67, 5.94, 0.92], [3.32, 11.73, 2.65], [11.23, 12.59, 11.09], [11.76, 12.07, 0.46], [4.43, 3.85, 13.92], [5.63, 13.05, 8.01], [2.04, 14.06, 8.33], [6.48, 0.87, 7.37], [9.97, 6.58, 14.28], [0.21, 12.71, 5.3], [9.99, 0.99, 13.7], [3.46, 4.36, 5.27]]}}, "density": {"method": "The volume that VASP's r²SCAN+rVV10 gave after the learned potential's quench.", "known_error": "It was about 4% under the measured density in 32 chalcogenide glasses and films.", "g_per_cm3": 4.01}, "thermal_conductivity": {"method": "Calculated by the harmonic theory of Allen and Feldman, in r²SCAN+rVV10 without spin, by our plane-wave PAW DFT code. That relaxed the cell's atoms again at its volume, to 0.003 eV/Å, and found its force constants by perturbation theory, at 300 eV and Γ. They were interpolated to 4×4×4 wavevectors, with the long-ranged forces of the Born charges. A mode's diffusivity sums its couplings to the others by the heat flux, and we gave that sum's delta function a Gaussian's standard deviation of 0.43 meV, which is four spacings of the lower half of the modes. The modes have Bose–Einstein statistics, and the structure is frozen at every temperature. Anharmonicity, the long free paths of sound waves, any electrons' heat and a film's interfaces are left out.", "known_error": "It usually reads low, and it failed its check on changes. For about 35 chalcogenide glasses and films at room temperature, it gave a median of about 0.75 of the measured value, and 0.6 to 1.15 for eight in ten. Most bulk selenides read about 0.7, as did Ge₂Sb₂Te₅, the best-measured film, while one laboratory's films and two Te-rich glasses mostly read high. It followed the changes among bulk Ge–Ga–Se glasses, but among like tellurides it did worse than assuming none. Other temperatures are unchecked, and many such glasses soften or crystallise below 600 K.", "at_300_k_w_per_m_k": 0.128, "along_x_y_and_z_at_300_k_w_per_m_k": [0.133, 0.118, 0.132], "by_temperature_w_per_m_k": {"100 K": 0.115, "150 K": 0.122, "200 K": 0.125, "250 K": 0.127, "300 K": 0.128, "400 K": 0.129, "500 K": 0.129, "600 K": 0.129}}, "dielectric_response": {"method": "Perturbation theory in r²SCAN+rVV10 by our DFT code, on one shifted k-point, with the ions' part from the harmonic modes at Γ. One soft mode can dominate that part in a cell.", "known_error": "These weren't checked against measurements, and defect levels in a quenched cell's gap can inflate them. In 99 chalcogenide cells the electronic constant was a median 6% above that of a method in VASP, and the static one 9%.", "electronic_dielectric_constant": 6.51, "static_dielectric_constant": 8.79, "mean_born_charges_e": {"Ge": 2.42, "P": 1.57, "S": -1.35, "Se": -0.76}}, "run_times": ["r²SCAN+rVV10 relaxation, perturbation theory with a field and Allen–Feldman sums in our DFT code (100 atoms): 993 s on 16 vCPUs (AMD EPYC)."]}